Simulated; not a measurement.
{"step": "CH3OH* → CH3O* + H*", "covered_by": "(MeCp)*, 3 in the cell, or 1.9 a nm²", "abbreviations": {"MeCp": "methylcyclopentadienyl, C6H7"}, "face": "Ir(111)", "about": "Part of a network of reactions for the thermal atomic layer deposition of Ir on itself. The slab was cut from the crystal at rev-vdW-DF2's lattice (a = 3.859 Å), and is 11.1 Å thick, with its lowest 67% of atoms held. In rev-vdW-DF2's tests of this slab with Cl, CO and an adatom, a finer k-mesh than the energies' moved an energy of adsorption by up to 0.02 eV (1.0%), a wider cell (where the site was the same) by 0.05 eV (2.3%), and more held layers by 0.06 eV (2.9%), where the percentages are of those energies' mean size.", "method": "Plane-wave PAW DFT in our DFT code. rev-vdW-DF2 made the structures and vibrations, from starts that learned potentials proposed, and r²SCAN+rVV10, optB88-vdW and RPBE are single points on those structures. optB88-vdW is close kin to rev-vdW-DF2, so their agreement shows little. RPBE has no dispersion, so it binds large fragments too weakly, to the slab and to each other. A star marks what is adsorbed. Energies are electronic, with no zero-point energy unless they say so. PET-MAD ran with D3 dispersion. The slab is Ir150, with its lowest 100 atoms held, in a cell of 1.61 nm² by 27.5 Å, with a dipole correction. Its k-mesh is 2×2 shifted for structures and 3×3 shifted for energies, which are extrapolated from a Gaussian smearing of 0.2 eV. Each energy had a search for lower electronic states. rev-vdW-DF2's also tested for a magnet, and the other methods have spin only where it found one. In a bond or a structure the slab's atoms are marked (s) and the layer's (l), and z is from the slab's highest atom under the layer alone. Atoms count as bonded within 1.22 times the sum of their covalent radii plus 0.1 Å, and hollows of different stacking aren't told apart. Wavenumbers are with the slab held still, so by the reduced mass the stretch of a bond to one of its atoms is too low, by up to about half where that atom is much the lighter. The layer is held still too, so the stretch of a heavy atom's bond to one of its light atoms can be several times too low. The layer's copies are spectators, and whatever the equation names is added to them. Every structure has that same count, which stay whole on the slab but are arranged anew, and its energy is taken against the layer alone, as its own search arranged it, which needn't be the lowest way. What is added can squeeze the spectators into the rest of a small cell, which can cost more than on a wide face at this coverage. Only a metal atom that is added, bare or in a complex, may bond to spectators, and not if one of its ligands is their like. Any other bond to one counts as another species, and so as another step. Whether such a layer would form, or last at a process's temperature, isn't tested here. Each reactant and product is at its lowest found, in a cell of its own with the whole layer.", "the_layer_alone_in_rev-vdW-DF2": {"copies_by_their_bonds": {"C to 1 Ir (×5)": 3}}, "search": "The learned potential PET-MAD began 18 scans and 40 guesses with the bonds half made, tried tops in 64 further arrangements of the spectators, and refined the lowest. DFT tried 3 of its lowest paths, and a lower one may exist. Moves between sites, of the spectators too, are taken to be faster than the step.", "known_errors": ["Against 15 barriers of small molecules on Ru, Rh, Ir and NiAl, derived from measurements (three are those of functionals that match molecular beams, one of them RPBE), the mean absolute error was 0.41 eV (46% of the mean size) in rev-vdW-DF2, 0.50 (55%) in r²SCAN+rVV10, 0.35 (39%) in optB88-vdW and 0.16 (18%) in RPBE. On average rev-vdW-DF2 put the 7 from the gas 0.56 eV (77%) too low, the 5 splittings on the surface 0.29 eV (31%) too low and the 3 recombinations 0.28 eV (22%) too high. In rev-vdW-DF2, 29 differences between them of over 0.2 eV (0.87 on average) were 58% off, and 86% had the right sign. So rev-vdW-DF2 missed our pass mark (0.2 eV and 25%, with differences under 50% off and 85% right in sign). RPBE met it. Trends between faces are barely tested. No measured case had a halogen, a precursor or a large ligand, or was on Mo or a silicide.", "That check is of clean faces. Among spectators only two values were checked, water's binding among O on Ru and CO's barrier to burning among O on Rh (with 0.44 of a layer, against the measured 0.5), and the mean absolute error was 0.18 eV (20% of the mean size) in rev-vdW-DF2, 0.33 (37%) in r²SCAN+rVV10, 0.18 (21%) in optB88-vdW and 0.27 (30%) in RPBE. These are too few for a pass.", "A lower arrangement may exist. A fragment that is no step's reactant has seldom had such a start.", "Of 161 random states and tops on covered faces, a search twice as long from another seed found one lower by over 0.1 eV for 29 (18%), by 1.12 eV at most, and only a higher one for 25. It found one for 1 of the 2 that had none.", "In 14 random cases with no spin in the narrower cells, VASP's r²SCAN+rVV10 gave the saddles' heights over their two ends within 0.008 eV of this program's on average (1.0% of their mean size), and 0.04 eV at worst."], "outcome": "The top is a saddle that was converged on DFT's forces, with a negative curvature along its mode. DFT relaxations from its two sides gave the structures before and after it. Those could stop at 0.05 eV/Å, so either may be a shelf and no true minimum.", "top_above_the_reactants_eV": {"covered": {"rev-vdW-DF2": 0.61, "r²SCAN+rVV10": 0.56, "optB88-vdW": 0.67, "RPBE": 1.0, "range": "0.44 eV, 62% of their mean size (0.11 eV without RPBE)"}, "clean": {"rev-vdW-DF2": 0.7, "r²SCAN+rVV10": 0.77, "optB88-vdW": 0.73, "RPBE": 0.81}}, "top_above_the_free_molecule_eV": {"covered": {"rev-vdW-DF2": 0.07, "r²SCAN+rVV10": -0.05, "optB88-vdW": 0.05, "RPBE": 0.97, "range": "1.02 eV, 358% of their mean size (0.12 eV without RPBE)", "signs": "differ"}, "clean": {"rev-vdW-DF2": 0.0, "r²SCAN+rVV10": -0.13, "optB88-vdW": 0.01, "RPBE": 0.77}}, "top_above_the_products_eV": {"covered": {"rev-vdW-DF2": 0.55, "r²SCAN+rVV10": 0.66, "optB88-vdW": 0.59, "RPBE": 0.38, "range": "0.28 eV, 51% of their mean size (0.11 eV without RPBE)"}, "clean": {"rev-vdW-DF2": 0.55, "r²SCAN+rVV10": 0.67, "optB88-vdW": 0.56, "RPBE": 0.44}}, "reaction_energy_eV": {"covered": {"rev-vdW-DF2": 0.06, "r²SCAN+rVV10": -0.1, "optB88-vdW": 0.07, "RPBE": 0.62, "range": "0.72 eV, 339% of their mean size (0.17 eV without RPBE)", "signs": "differ"}, "clean": {"rev-vdW-DF2": 0.16, "r²SCAN+rVV10": 0.09, "optB88-vdW": 0.17, "RPBE": 0.36}}, "rise_of_the_top_from_the_clean_face_eV": {"rev-vdW-DF2": 0.08, "r²SCAN+rVV10": 0.08, "optB88-vdW": 0.04, "RPBE": 0.21, "range": "0.17 eV, 166% of their mean size (0.04 eV without RPBE)", "signs": "agree"}, "rates": {"about": "By transition-state theory, at kT/h over the highest in free energy of the top and the two sides, with no tunnelling, diffusion or count of equivalent paths. Where two fragments meet, a constant is per site, and is to be multiplied by both coverages. The adsorbate's atoms vibrate harmonically on a rigid slab, with imaginary modes and those under 50 cm⁻¹ raised to that, which understates the entropy of what is loosely bound. They leave out the layer's own vibrations and the entropy of its arrangements.", "°C": [200, 300, 400], "forward": {"rev-vdW-DF2_zero_point_change_to_the_top_eV": -0.17, "rev-vdW-DF2_prefactor_over_the_top_at_300_°C_per_s": "1.3e+11", "log10_rate_constant_per_s": {"rev-vdW-DF2": [6.4, 7.2, 7.8], "r²SCAN+rVV10": [6.9, 7.6, 8.2], "optB88-vdW": [5.8, 6.7, 7.4], "RPBE": [2.3, 3.8, 4.9], "range": [4.6, 3.8, 3.3], "range_without_RPBE": [1.1, 0.9, 0.8]}}, "backward": {"rev-vdW-DF2_zero_point_change_to_the_top_eV": -0.07, "rev-vdW-DF2_prefactor_over_the_top_at_300_°C_per_s": "8.0e+12", "log10_rate_constant_per_s": {"rev-vdW-DF2": [7.7, 8.6, 9.3], "r²SCAN+rVV10": [6.6, 7.7, 8.5], "optB88-vdW": [7.2, 8.3, 9.0], "RPBE": [9.5, 10.2, 10.6], "range": [2.9, 2.5, 2.1], "range_without_RPBE": [1.1, 0.9, 0.8]}}, "from_the_gas": {"about": "Of an ideal gas that is trapped at every collision, and then either leaves or takes this step, on 15 sites a nm². It assumes a free way to where the path begins, which may be a ready hole in the layer, so the real chance may be orders of magnitude lower.", "collisions_per_site_and_s_at_10_Pa": [14000.0, 13000.0, 12000.0], "log10_chance_per_collision_if_the_way_in_is_free": {"rev-vdW-DF2": [-3.5, -3.5, -3.5], "r²SCAN+rVV10": [-2.2, -2.4, -2.5], "optB88-vdW": [-3.2, -3.3, -3.3], "RPBE": [-13.1, -11.4, -10.2], "range": [10.9, 9.0, 7.7], "range_without_RPBE": [1.3, 1.1, 1.0]}}}, "in_rev-vdW-DF2": {"apart": {"CH3OH*": "no bond to the slab", "CH3O*": "O to 1 Ir", "H*": "H to 1 Ir"}, "along_the_path": {"before": {"eV_against_the_top_on_the_structures_mesh": -0.53, "parting_O5–H6_Å": 0.99, "bonded": "no bond to the slab"}, "top": {"eV_against_the_top_on_the_structures_mesh": 0.0, "parting_O5–H6_Å": 1.41, "bonded": "O to 1 Ir; H to 1 Ir"}, "after": {"eV_against_the_top_on_the_structures_mesh": -0.42, "parting_O5–H6_Å": 2.63, "bonded": "O to 1 Ir; H to 1 Ir"}}, "at_the_top": {"bonds_to_the_slab_Å": {"O5–Ir(s)": [2.15], "H6–Ir(s)": [1.78]}, "own_bonds_Å": {"C1–H2": 1.1, "C1–H3": 1.11, "C1–H4": 1.1, "C1–O5": 1.42}, "bader_charge_e": -0.25, "bader_charges_e": {"C1": 0.48, "H2": -0.0, "H3": 0.0, "H4": 0.01, "O5": -0.95, "H6": 0.22}, "work_function_eV": {"the_layer_alone": 4.01, "with_it": 3.93}, "wavenumbers_cm-1": "995i 97 117 219 244 279 360 746 989 1071 1119 1125 1387 1404 1415 2785 2902 2946", "to_the_nearest_spectators_Å": ["H6–H(l) 2.33", "O5–H(l) 2.70", "H4–H(l) 2.91"], "structure_Å": "C1 0.00 0.00 2.76; H2 -0.37 0.16 3.79; H3 0.43 0.95 2.36; H4 0.81 -0.75 2.77; O5 -1.08 -0.45 1.95; H6 -1.72 0.63 1.32; Ir(s) -0.69 -0.77 -0.14; Ir(s) -2.09 1.56 -0.16; H(l) -1.52 2.66 2.43; H(l) -0.56 -3.07 2.33; H(l) 3.63 -0.07 2.47"}}, "notes": ["CH3OH* is bound differently on the clean face (O to 1 Ir), so the two faces' values are of unlike states.", "Some of the clean face's values are from a cell of another width."], "doubts": ["The barrier to getting through the layer from the gas has no estimate here, and may be what limits this step."], "run_times": ["a search for a fragment's layers with the learned potential PET-MAD (241 atoms): 2,875 s on 16 vCPUs (AMD EPYC).", "anneals by molecular dynamics, and relaxations with a learned potential, and not DFT (189 atoms): 151 s on one shared H100.", "relaxations with a learned potential, and not DFT (189 atoms): 2 s on one shared H100.", "rev-vdW-DF2 relaxation of a slab in our DFT code, 4 runs (189 atoms): 233 to 504 s each on 16 vCPUs (AMD EPYC).", "a run of our DFT code that needed more memory, 3 runs (189 to 195 atoms): 253 to 425 s each on 16 vCPUs (AMD EPYC, Intel Xeon).", "rev-vdW-DF2 single point on a slab in our DFT code, with a search for lower electronic states, 3 runs (189 to 195 atoms): 718 to 916 s each on 32 vCPUs (AMD EPYC).", "a search for a fragment's poses with the learned potential PET-MAD (156 atoms): 362 s on 16 vCPUs (AMD EPYC).", "a search for a step's saddles with the learned potential PET-MAD, 2 runs (156 to 195 atoms): 1,535 to 1,888 s each on 16 vCPUs (AMD EPYC, Intel Xeon).", "a search for a fragment's poses among spectators with the learned potential PET-MAD (195 atoms): 1,400 s on 16 vCPUs (AMD EPYC).", "rev-vdW-DF2 search for a saddle and its ends in our DFT code, with the learned potential PET-MAD choosing the steps (195 atoms): 2,827 s on 16 vCPUs (AMD EPYC).", "r²SCAN+rVV10 single point on a slab in our DFT code, with a search for lower electronic states, 2 runs (189 to 195 atoms): 631 to 792 s each on 16 vCPUs (AMD EPYC).", "optB88-vdW single point on a slab in our DFT code, with a search for lower electronic states, 2 runs (189 to 195 atoms): 228 to 238 s each on 16 vCPUs (AMD EPYC).", "RPBE single point on a slab in our DFT code, with a search for lower electronic states, 2 runs (189 to 195 atoms): 189 to 256 s each on 16 vCPUs (AMD EPYC).", "rev-vdW-DF2 single point on a slab in our DFT code, with a search for lower electronic states (189 atoms): 169 s on 16 vCPUs (AMD EPYC).", "rev-vdW-DF2 force constants of an adsorbate by finite differences in our DFT code (195 atoms): 2,326 s on 16 vCPUs (AMD EPYC)."]}